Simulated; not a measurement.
{"formula": "Cd5Te4S", "space_group": "R3m", "property": "band gap", "method": {"name": "HSE06, without phonons or spin–orbit coupling, but for the values that name the coupling", "program": "dft", "known_error": "In our tests on 150 semiconductors to which it gave 1 to 4 eV, HSE06 missed the measured gap by 0.3 eV on average, and was up to about 1 eV too narrow in ionic ones."}, "notes": ["The change that spin–orbit coupling makes to the gap is from HSE06 made self-consistent with it.", "In our tests on 16 gaps under 4 eV, HSE06 with the coupling was 0.2 eV narrower than measured on average, and it can be 1 eV narrower in an ionic crystal."], "values": {"band_gap_eV": 1.13, "gap_type": "direct", "valence_top_at": "Γ", "conduction_bottom_at": "Γ", "least_direct_gap_eV": 1.13, "band_gap_with_spin_orbit_eV": 0.83, "least_direct_gap_with_spin_orbit_eV": 0.83}, "structure": {"cell": {"a": 4.513, "c": 55.361}, "sites": [["Cd", "3a", 0, 0, 0], ["Cd", "3a", 0, 0, 0.1949], ["Cd", "3a", 0, 0, 0.3898], ["Cd", "3a", 0, 0, 0.5974], ["Cd", "3a", 0, 0, 0.7923], ["Te", "3a", 0, 0, 0.1441], ["Te", "3a", 0, 0, 0.5466], ["Te", "3a", 0, 0, 0.7416], ["Te", "3a", 0, 0, 0.949], ["S", "3a", 0, 0, 0.3441]], "relaxed_in": "r²SCAN+rVV10", "starting_structure": "a calculated one from the Materials Project"}, "ground_state": {"method": "r²SCAN+rVV10", "program": "dft", "energy_above_hull_meV_per_atom": 31, "band_gap_eV": 0.7, "band_gap_with_spin_orbit_eV": 0.44, "magnetic_order": "none"}, "run_times": {"this_property": ["HSE06 single point, 2 runs (10 atoms): 11 s (16 k-points) and 22 s (64 k-points) on 16 vCPUs (AMD EPYC).", "HSE06+SOC single point (10 atoms, 16 k-points): 85 s on 16 vCPUs (AMD EPYC).", "Together these used 31 vCPU-minutes."]}}